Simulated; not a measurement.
{"formula": "Bi2Se3", "space_group": "R-3m", "property": "a dopant's or impurity's charge states, levels and formation energy", "of": {"defect": "In on Bi's site"}, "series": ["Guests on Bi's site in Bi2Se3 (R-3m)", "In on Bi's site in different crystals"], "results": {"r²SCAN+rVV10": {"method": {"name": "r²SCAN+rVV10 supercell at one k-point, searched from several starting structures in PBEsol, corrected for its size, and set against HSE06's band edges, with the energies of the states that are stable or nearly so from a larger supercell of 95 atoms at four k-points", "program": "VASP 6.6.1 for the supercells and the alignment of the band edges, and our DFT code for the host's permittivities, gap in HSE06 and competing phases, with our own scripts for the search, the relaxations and the size correction", "known_error": "As it's run here, against 16 measured levels of s and p elements on a site (12 in Si or Ge), this method was 0.09 eV off on average, or 7% of the gap (34% at worst), where guessing mid-gap is 31% off. That passed our mark. It gave no value for 2 more. For impurities of all sorts it missed our pass mark in Ge, since it lacked over a fifth of the levels and it often mistook the change from one guest to another: 29 levels were 24% of the gap off on average, and mostly too high. The tests of the method as it's run here weren't blind: the calculation, and our rules for which values count, were refined after results on those cases had been seen, though nothing was fitted to them. Formation energies were checked only for 8 interstitial 3d metals in Si, and were 0.43 eV (16%) from measured ones on average, and mostly too low.", "formation_energies": "They are VASP's, all lowered by 0.03 eV, which is our DFT code's difference from it on single points at a charge of 0, each with its own elements. That is because VASP's PAW files here are lighter."}, "values": {"host_band_gap_in_HSE06_eV": 0.81, "stable_charges": [0], "further_charges_may_be_stable": true, "transition_levels": [], "formation_energy_with_fermi_level_at_valence_band_top_eV": {"0": 0.14}, "formation_energy_with_fermi_level_in_mid_gap_eV": 0.14, "growth_for_these_energies": {"favours_the_defect": "most", "chemical_potentials_from_elements_at_0_K_eV": {"In": -0.61, "Bi": 0.0}, "in_equilibrium_with": ["solid BiInSe₃ (structure from our own calculations)"]}}, "bader_charges": {"method": "Bader's partition of r²SCAN+rVV10's density in our DFT code, on VASP's structures and spins, in units of e. They are usually much smaller than formal charges.", "by_the_cell's_charge": {"0": {"guest": 1.21, "atom_that_it_replaces": 1.11, "nearest_neighbours": [{"element": "Se", "count": 6, "mean_charge": -0.8, "in_the_perfect_crystal": -0.78}]}}}, "second_code": {"method": "Our DFT code repeated the stable states in r²SCAN+rVV10 as single points on VASP's structures and spins, with its own PAW files and its own energies of the elements. It then searched each for a lower electronic state, with the spin free and the atoms held. The structures, the band edges, any change in a larger supercell and any hydrogen-like estimate are taken from the first calculation, so those aren't checked.", "formation_energy_from_the_elements_in_mid_gap": {"VASP_eV": -0.44, "dft_eV": -0.47, "difference_as_percent": -6.3}, "search_by_charge": {"0": "It found no state more than 0.05 eV lower."}}}, "HSE06": {"method": {"name": "HSE06 supercell at one k-point, with the atoms relaxed from where r²SCAN+rVV10 left them after a search in PBEsol, and corrected for its size, with r²SCAN+rVV10's changes of energy in a larger supercell of 95 atoms at four k-points", "program": "Our DFT code, after the semilocal runs in VASP 6.6.1, with our own scripts for the search, the relaxations and the size correction", "known_error": "As it's run here, against 18 measured levels of s and p elements on a site (13 in Si or Ge), this method was 0.08 eV off on average, or 9% of the gap (36% at worst), and mostly too high, where guessing mid-gap is 32% off. That passed our mark. For impurities of all sorts it missed our pass mark in Ge, since it lacked over a fifth of the levels and it often mistook the change from one guest to another: 30 levels were 24% of the gap off on average, and mostly too high. The tests of the method as it's run here weren't blind: the calculation, and our rules for which values count, were refined after results on those cases had been seen, though nothing was fitted to them."}, "values": {"host_band_gap_eV": 0.84, "stable_charges": [0], "further_charges_may_be_stable": true, "transition_levels": []}, "second_code": {"method": "For a random sample, VASP repeated this study in HSE06 with its own PAW files, from the same structures of r²SCAN's, which it relaxed. It shares the host's gap, the step from the supercell's k-point to the valence-band top, the permittivity and r²SCAN's changes in a larger supercell. It tried only the spins that r²SCAN had, and made no search for a lower state.", "formation_energy_from_the_elements_in_mid_gap": {"dft_eV": -0.47, "VASP_eV": -0.48, "difference_as_percent": -1.5}, "result": "Neither code has a settled deep level."}}, "DD-RSH-CAM": {"method": {"name": "DD-RSH-CAM supercell at one k-point, with the atoms relaxed from where r²SCAN+rVV10 left them after a search in PBEsol, and corrected for its size, with r²SCAN+rVV10's changes of energy in a larger supercell of 95 atoms at four k-points", "program": "Our DFT code, after the semilocal runs in VASP 6.6.1, with our own scripts for the search, the relaxations and the size correction", "known_error": "As it's run here, against 16 measured levels of s and p elements on a site (13 in Si or Ge), this method was 0.10 eV off on average, or 10% of the gap (42% at worst), and mostly too high, where guessing mid-gap is 31% off. That passed our mark. It gave no value for 2 more. For impurities of all sorts it missed our pass mark in Ge, since it lacked over a fifth of the levels and it often mistook the change from one guest to another: 30 levels were 23% of the gap off on average, and mostly too high. The tests of the method as it's run here weren't blind: the calculation, and our rules for which values count, were refined after results on those cases had been seen, though nothing was fitted to them."}, "values": {"host_band_gap_eV": 0.75, "stable_charges": [0], "further_charges_may_be_stable": true, "transition_levels": []}, "second_code": {"method": "For a random sample, VASP repeated this study in DD-RSH-CAM with its own PAW files, from the same structures of r²SCAN's, which it relaxed. It shares the host's gap, the step from the supercell's k-point to the valence-band top, the permittivity and r²SCAN's changes in a larger supercell. It tried only the spins that r²SCAN had, and made no search for a lower state.", "result": "Neither code has a settled deep level."}}}, "agreement": "The functionals r²SCAN+rVV10, HSE06 and DD-RSH-CAM agree that this defect stays neutral, with no donor or acceptor level. Further charges may be stable in each. These results aren't independent: the hybrids start from r²SCAN+rVV10's structures and spins, or from each other's, and try no other charge, and r²SCAN+rVV10 takes HSE06's band edges.", "formation_energy_from_the_elements_in_mid_gap": {"about": "The guest comes from its element at 0 K, and any atom that it replaces returns to its own, so no compound limits their chemical potentials. The Fermi level is in the middle of HSE06's gap, and each method has its own lowest charge there. The elements have r²SCAN's structures and magnetic orders in each method, but for weak moments and moves worth under 0.05 eV, and any change that r²SCAN found in a larger supercell is added in each. Unless it's noted otherwise, the r²SCAN and rev-vdW-DF2 values are VASP's, shifted by our DFT code's difference from it on single points in r²SCAN. The HSE06 value comes from the same code and supercells as its levels, with no dispersion forces. The rev-vdW-DF2 value comes from single points in VASP on r²SCAN's structures and spins, at each charge within 0.5 eV of the lowest in r²SCAN. HSE06's and rev-vdW-DF2's formation energies haven't been checked against measurements.", "r²SCAN+rVV10": {"program": "VASP, shifted towards our DFT code", "charge": 0, "energy_eV": -0.47}, "HSE06": {"program": "our DFT code", "charge": 0, "energy_eV": -0.47, "by_charge_with_fermi_level_at_valence_band_top_eV": {"0": -0.47}}, "rev-vdW-DF2": {"program": "VASP, shifted towards our DFT code", "charge": 0, "energy_eV": -0.2}, "agreement": {"on_the_sign": "they agree", "spread_eV": 0.27, "spread_as_percent_of_the_mean_size": 71}}, "explaining_quantities": {"about": "These are for the first supercell, and the charges that came out stable, except those whose energy is only an estimate. Each functional relaxes from the last one's structure, and stops once it's predicted to gain under 8 meV more (16 in r²SCAN, after its first step), so distances may be a few hundredths of an Å off its own minimum, or still the last one's. One k-point can split bonds that should be equal, by as much as 6% for a soft centre in a narrow gap, and so a splitting of that size doesn't show a real distortion. A guest's move off its site may be false too. Orbitals are Kohn–Sham ones at the supercell's one k-point, which misses the band edges, and count from that functional's own valence-band top with no correction for the cell's charge, so they aren't transition levels. The nearest atoms needn't all be bonded.", "host_band_edges_on_r²SCAN+rVV10's_structure_with_the_mean_potentials_aligned": {"r²SCAN+rVV10": {"valence_band_top_eV": 0.0, "conduction_band_bottom_eV": 0.59}, "HSE06": {"valence_band_top_eV": -0.17, "conduction_band_bottom_eV": 0.64}}, "host_static_permittivity_in_r²SCAN_principal_values": [14.5, 81.7, 81.7], "r²SCAN+rVV10": {"moments_and_shares": "within VASP's atomic spheres", "nearest_atoms_of_the_replaced_atom_Å": {"Se": [2.84, 2.85, 2.86, 3.07, 3.07, 3.07]}, "by_charge": {"0": {"nearest_atoms_Å": {"Se": [2.73, 2.73, 2.74, 2.89, 2.9, 2.93]}, "guest_off_its_site_Å": 0.08, "largest_move_of_a_host_atom_Å": 0.16, "the_cell's_moment_μB": 0, "highest_filled_orbital": {"eV": -0.32, "percent_on_the_guest": 0}, "lowest_empty_orbital": {"eV": 1.14, "percent_on_the_guest": 2}}}}, "HSE06": {"moments_and_shares": "Hirshfeld's and Voronoi's, in our DFT code", "nearest_atoms_of_the_replaced_atom_Å": {"Se": [2.84, 2.84, 2.85, 3.06, 3.06, 3.07]}, "by_charge": {"0": {"nearest_atoms_Å": {"Se": [2.72, 2.73, 2.73, 2.87, 2.89, 2.91]}, "guest_off_its_site_Å": 0.09, "largest_move_of_a_host_atom_Å": 0.17, "the_cell's_moment_μB": 0, "highest_filled_orbital": {"eV": -0.33, "percent_on_the_guest": 0}, "lowest_empty_orbital": {"eV": 1.4, "percent_on_the_guest": 1}}}}, "DD-RSH-CAM": {"moments_and_shares": "Hirshfeld's and Voronoi's, in our DFT code", "nearest_atoms_of_the_replaced_atom_Å": {"Se": [2.84, 2.84, 2.85, 3.07, 3.07, 3.07]}, "by_charge": {"0": {"nearest_atoms_Å": {"Se": [2.73, 2.73, 2.74, 2.88, 2.89, 2.92]}, "guest_off_its_site_Å": 0.09, "largest_move_of_a_host_atom_Å": 0.17, "the_cell's_moment_μB": 0, "highest_filled_orbital": {"eV": -0.35, "percent_on_the_guest": 0}, "lowest_empty_orbital": {"eV": 1.31, "percent_on_the_guest": 1}}}}}, "structure": {"host": {"relaxed_in": "r²SCAN+rVV10", "relaxed_by": "our DFT code", "cell": {"a": 4.145, "c": 29.28}, "sites": [["Bi", "6c", 0, 0, 0.3994], ["Se", "3a", 0, 0, 0], ["Se", "6c", 0, 0, 0.2143]], "starting_structure": "a measured one from the Crystallography Open Database"}, "defect_in_r²SCAN+rVV10": {"supercell_vectors_Å": [[-10.362, 3.589, 0.0], [-4.145, -4.786, -9.76], [-6.217, -5.982, 9.76]], "the_16_nearest_atoms_from_the_guest_by_charge_Å": {"0": [["Se", -1.96, -1.14, 1.52], ["Se", 1.96, -1.14, 1.52], ["Se", 0.0, 2.27, 1.53], ["Se", 1.97, 1.13, -1.78], ["Se", -1.97, 1.14, -1.78], ["Se", 0.0, -2.31, -1.8], ["Bi", -2.06, 3.56, 0.08], ["Bi", 2.06, 3.56, 0.08], ["Bi", -4.12, -0.01, 0.09], ["Bi", 4.13, -0.02, 0.08], ["Bi", -2.06, -3.58, 0.08], ["Bi", 2.06, -3.58, 0.08], ["Bi", 2.06, -1.21, -3.77], ["Bi", 0.0, 2.39, -3.79], ["Bi", -2.08, -1.21, -3.78], ["Se", 2.05, 1.18, 4.43]]}}}, "notes": {"on all the methods": ["Charges from 0 to −2 were calculated, in a supercell of 50 atoms whose images lie 11.0 Å apart. There, at one mean-value k-point, away from Γ, VASP relaxed 18 defect structures with PBEsol, and then, with r²SCAN+rVV10, the best at each charge that the defect held. A relaxation stops, often at its first step in the second functional, once it is predicted to gain under 4 meV more in the first or 8 meV in the second (16 after its first step), and that gain is counted. One that runs out of steps may have up to 50 meV left. The size correction (after Kumagai and Oba) uses a static permittivity of 15 to 82 by axis. Of the structures in PBEsol, 4 began from random distortions, at a charge of 0. Where PBEsol left other forms near the best there, the lowest few were relaxed in r²SCAN+rVV10 too. That stage found no clearly lower state that is counted.", "No run was made at a positive charge, since the search stops where PBEsol shows no level of the defect's own for more holes, so such a state isn't ruled out.", "Only the nearest neighbours are listed, so longer bonds may be left out.", "Every value leaves out spin–orbit coupling, which in r²SCAN+rVV10 narrows the host's gap by 0.55 eV (91%).", "The host was relaxed with its symmetry kept. On a coarser k-mesh that both codes took, VASP's gap with the supercell's PAW files differs from our DFT code's in HSE06 by +0.001 eV (+0.1%), and in DD-RSH-CAM by +0.022 eV (+3.0%).", "DD-RSH-CAM's share of exact exchange comes from the electronic permittivity in r²SCAN, and wasn't made self-consistent. Fitted to the screening in the random-phase approximation on r²SCAN's bands, its inverse range is 1.19 Å⁻¹.", "Spin–orbit coupling closes the host's gap in r²SCAN, or nearly does, and may invert its bands, so that gap's change may understate how far the edges move.", "The search can still miss a lower structure. In 91 settled defects of a random sample, twelve further random starting structures at each charge that they held lowered the least energy at some Fermi level by over 0.1 eV in 11, in r²SCAN's first supercell. The median of those falls was 0.4 eV (17% of the gap), and the largest 1.9 eV. Counting unstable charges too, 27 of 424 states fell by over 0.1 eV. This record's values include no such further random structures.", "To scale any error here, 0.1 eV is 12% of this crystal's gap in HSE06. The tests and other runs of ours that the methods' notes cite mostly used earlier builds of the programs."], "on r²SCAN+rVV10": ["Aligned by the mean electrostatic potential, HSE06's valence-band top lies 0.17 eV below r²SCAN+rVV10's, and its conduction-band bottom 0.05 eV above r²SCAN+rVV10's, whose gap is 0.59 eV with the supercell's settings. Unless it is said below, a deep level stays put while those edges move, so its depth changes by that edge's shift.", "With r²SCAN+rVV10, VASP also relaxed the states that are stable or nearly so in a larger supercell, of 95 atoms whose images lie 14.3 Å apart, and corrected them likewise. That changed their energies by +0.06 eV at 0. In that cell they and the perfect crystal were last relaxed with four k-points in place of one, which by itself changed their energies by up to 0.10 eV. The results include those changes, while the structures are the first cell's. Any other charge takes the change of the nearest one that was repeated. Counting from the valence-band top, the first cell alone gave no level in the gap.", "The defect is neutral at every Fermi level, with no level in the gap.", "At a charge of 0, it has 6 Se at 2.73 to 2.93 Å, where Bi had 6 Se at 2.85 to 3.08 Å.", "The chemical potentials rest on energies at 0 K in r²SCAN+rVV10, by our DFT code, of the elements, the host and any competing phases, each relaxed within its symmetry and searched for lower magnetic states in small cells. Those phases were picked from lists of known and predicted crystals by earlier calculations and learned potentials' estimates, so one may have been missed. Unmeasured cells that seem to be only the host with a little of the guest weren't counted.", "The formation energy depends only on the difference between the two chemical potentials, and other pairs may give the same.", "The potentials depend on a compound of which our lists have no measured structure. If it isn't really so stable, the defect would usually cost less."], "on HSE06": ["Our DFT code then relaxed the perfect cell and one of the defect's structures in HSE06, on the same lattice but without dispersion forces. The perfect cell's atoms moved by up to 0.03 Å, which gained 0.04 eV, and the defect's structures were given the same moves beforehand. The valence-band top and the gap of 0.84 eV are HSE06's by our DFT code for the crystal's own cell, whose atoms were relaxed likewise, but on a k-mesh and with its symmetry kept. That widened the gap by 0.03 eV.", "At each structure's end our DFT code searched for a lower electronic state, with the net spin free. The atoms were held in that search, so it can miss a state that is lower only once they have moved. For the states that count it found none more than 0.03 eV lower.", "With r²SCAN+rVV10, VASP also relaxed the states that are stable or nearly so in a larger supercell, of 95 atoms whose images lie 14.3 Å apart, and corrected them likewise. That changed their energies by +0.06 eV at 0. In that cell they and the perfect crystal were last relaxed with four k-points in place of one, which by itself changed their energies by up to 0.10 eV. HSE06 wasn't run in that cell, and its energies at those charges are given the same changes. Any other charge takes the change of the nearest one that was repeated.", "The defect is neutral at every Fermi level, with no level found in the gap. No positive state was found to be stable in the gap. No negative state was found to be stable in the gap.", "Counting from the valence-band top, the study from r²SCAN+rVV10's energies, in HSE06's gap of 0.81 eV on r²SCAN's structure, has no level in the gap.", "At a charge of 0, it has 6 Se at 2.72 to 2.91 Å, where Bi had 6 Se at 2.84 to 3.07 Å.", "The defect's own relaxation in HSE06 gained 0.01 eV at 0."], "on DD-RSH-CAM": ["Our DFT code then relaxed the perfect cell and one of the defect's structures in DD-RSH-CAM, on the same lattice but without dispersion forces. The perfect cell's atoms moved by up to 0.01 Å, which gained 0.01 eV, and the defect's structures were given the same moves beforehand. The valence-band top and the gap of 0.75 eV are DD-RSH-CAM's by our DFT code for the crystal's own cell, whose atoms were relaxed likewise, but on a k-mesh and with its symmetry kept. That widened the gap by 0.02 eV. DD-RSH-CAM's share of exact exchange falls from 100% at short range to 6% at long range, which is the inverse of the crystal's electronic permittivity, and is half way between at 0.4 Å.", "At each structure's end our DFT code searched for a lower electronic state, with the net spin free. The atoms were held in that search, so it can miss a state that is lower only once they have moved. For the states that count it found none more than 0.03 eV lower.", "With r²SCAN+rVV10, VASP also relaxed the states that are stable or nearly so in a larger supercell, of 95 atoms whose images lie 14.3 Å apart, and corrected them likewise. That changed their energies by +0.06 eV at 0. In that cell they and the perfect crystal were last relaxed with four k-points in place of one, which by itself changed their energies by up to 0.10 eV. DD-RSH-CAM wasn't run in that cell, and its energies at those charges are given the same changes. Any other charge takes the change of the nearest one that was repeated.", "The defect is neutral at every Fermi level, with no level found in the gap. No positive state was found to be stable in the gap. No negative state was found to be stable in the gap.", "Counting from the valence-band top, the study from r²SCAN+rVV10's energies, in HSE06's gap of 0.8 eV, has no level in the gap.", "At a charge of 0, it has 6 Se at 2.73 to 2.92 Å, where Bi had 6 Se at 2.85 to 3.08 Å.", "The defect's own relaxation in DD-RSH-CAM gained 0.01 eV at 0."]}, "run_times": ["HSE06 single point, with a search for lower states, in our DFT code (50 atoms): 181 s on 8 vCPUs (AMD EPYC).", "HSE06 relaxation, with a search for lower states, in our DFT code, 2 runs (50 atoms): 203 to 318 s each on 8 vCPUs (AMD EPYC).", "HSE06 band edges of the host in our DFT code (5 atoms): 5 s on 16 vCPUs (AMD EPYC).", "HSE06 relaxation of the host's own cell in our DFT code (5 atoms): 45 s on 8 vCPUs (Intel Xeon).", "HSE06 band edges of the host in our DFT code (5 atoms): 14 s on 8 vCPUs (AMD EPYC).", "DD-RSH-CAM single point, with a search for lower states, in our DFT code (50 atoms): 342 s on 8 vCPUs (AMD EPYC).", "DD-RSH-CAM relaxation, with a search for lower states, in our DFT code, 2 runs (50 atoms): 187 to 618 s each on 8 vCPUs (AMD EPYC, Intel Xeon).", "DD-RSH-CAM band edges of the host in our DFT code, 2 runs (5 atoms): 8 to 17 s each on 16 vCPUs (AMD EPYC, Intel Xeon).", "DD-RSH-CAM relaxation of the host's own cell in our DFT code (5 atoms): 32 s on 8 vCPUs (AMD EPYC).", "HSE06 single point of a reference in our DFT code, 2 runs (1 to 2 atoms): 15 to 16 s each on 8 vCPUs (AMD EPYC).", "r²SCAN+rVV10 single point, with a search for lower states, in our DFT code, 2 runs (50 atoms): 101 to 154 s each on 8 vCPUs (Intel Xeon).", "r²SCAN+rVV10 single point of a reference in our DFT code, 2 runs (1 to 2 atoms): 3 to 14 s each on 8 vCPUs (AMD EPYC, Intel Xeon)."]}